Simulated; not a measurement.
{"formula": "CuSCN", "space_group": "R3m", "property": "self-trapping of a carrier as a small polaron", "of": {"carrier": "hole"}, "method": {"name": "r²SCAN supercell at one k-point, searched from several distortions in PBEsol, with the carrier's self-interaction avoided by taking its energy from an orbital of the distorted, neutral cell and its forces from a run with a twentieth of it", "program": "VASP 6.6.1, with our DFT code for the permittivities", "known_error": "In 34 cases in oxides and halides, of which only three were free holes, it agreed with measurement on whether a carrier traps itself."}, "notes": ["A starting distortion around a single atom was calculated for Cu, S and N, and for no other element.", "The remaining notes are on the crystal's structure and ground state.", "r²SCAN puts Cu's and Ag's filled d levels too high, so such a compound's gap is typically 0.6 to 1.1 eV too narrow, and can close."], "values": {"trapping_energy_eV": 0.0}, "structure": {"cell": {"a": 3.788, "c": 16.377}, "sites": [["Cu", "3a", 0, 0, 0], ["C", "3a", 0, 0, 0.1862], ["N", "3a", 0, 0, 0.115], ["S", "3a", 0, 0, 0.2876]], "relaxed_in": "r²SCAN", "starting_structure": "a calculated one from the Materials Project"}, "ground_state": {"method": "r²SCAN", "program": "our DFT code", "energy_above_hull_meV_per_atom": 286, "magnetic_order": "none"}, "notes_on_the_results": {"notes": ["The supercell has 48 atoms, and its images lie 9.6 Å apart. In that cell, at one mean-value k-point, away from Γ, VASP relaxed five starting distortions with PBEsol, in which none bound the hole, and then the likeliest of them with r²SCAN. In r²SCAN, at that k-point, the undistorted cell's highest filled orbital is 65% on Cu, 25% on S and 8% on N, counting only what lies within spheres about the atoms.", "No self-trapped hole was found. From the likeliest starting structure it spread too far to count as localised in both functionals, even when the forces that it exerts on the atoms were artificially increased. So the trapping energy is given as 0. A large polaron, wider than the cell, isn't ruled out."]}, "run_times": {"this_property": ["Our DFT code, r²SCAN single point (4 atoms, 196 k-points): 5 s on 4 vCPUs (Intel Xeon Platinum 8259CL).", "Our DFT code, r²SCAN DFPT Γ-point phonons, permittivity and Born charges with their ground state (4 atoms, 196 k-points, further k-points of its own for the field's response): 38 s on 4 vCPUs (Intel Xeon Platinum 8259CL)."]}}